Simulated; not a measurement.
{"material": "amorphous SiO₂/largely crystalline HfO₂ with an oxide layer of 50% Be and 50% Mg", "family": "dipole layers between amorphous silica and largely crystalline hafnia", "design": {"dopant": "Mg", "codopant": "Be", "share": 50}, "added_cations_1e14_per_cm2": {"Be": 3.63, "Mg": 3.63}, "method": "Learned potentials made this structure. NEP89 quenched the two films, and PET-MAD relaxed them, and then, with every mass set to 25 u, melted the middle of the stack at 5000 K, held it at 3200 K for 4.5 ps, cooled it to 1400 K in 9 ps and then to 100 K, and relaxed it. r²SCAN at 500 eV (PAW, Γ point, dipole correction) then relaxed it for up to 12 steps, towards 0.12 eV/Å. Atoms tagged 0 stayed where the potentials put them, and those tagged 2 moved as one body. The undoped stacks' and crystalline oxides' values were calculated beforehand in the DFT code, with the same PAW files. A threshold shift is the vacuum step of a blank, which is the same stack with a layer of HfO₂, less this stack's.", "check_against_measurements": "This method missed its check: for six elements, differences between mean shifts were 0.32 V off, where 0.25 was allowed and predicting no change gives 0.44. That supports a large change's direction, and not its size. The other quantities are unchecked. No measured shift was compared for Be.", "limits": "There is no silicon channel, gate metal or fixed charge, and the layer was put at the interface by hand. The potentials have no explicit long-range electrostatics. PET-MAD's energies favour large dipoles more than r²SCAN's do, so it probably exaggerates differences between layers. The slab's free faces can set its gap. The melt's height is fixed by an assumed volume for each oxide, which the added thickness mostly repeats.", "note": "This is one small glass. Its step scatters from glass to glass by 0.6 to 1.2 V, depending on the layer, so only the mean of many is a prediction. A state's shares are as the DFT code divides it among the atoms, and another division would give other shares.", "zero_of_the_shifts": "The blank only adds HfO₂ to HfO₂, which should shift nothing, yet its vacuum step lies 0.26 ± 0.05 V from that of the stack with no layer, for an unknown cause. So the zero of these shifts is unsure by about that much, and those from the blank were mostly more negative than the measured ones. This layer's mean shift is negative from the blank and positive from the stack with no layer, so the calculation doesn't show which way it moves a threshold.", "threshold_shift_of_all_cells_V": {"mean": -0.134, "standard_error": 0.073, "cells": 125, "mean_from_the_stack_with_no_layer": 0.137}, "r2SCAN": {"vacuum_step_hafnia_less_silica_eV": -1.353, "slab_gap_eV": 4.195, "highest_filled_state_shares": {"Si": 0.04, "O": 0.94, "Hf": 0.0, "Mg": 0.0, "Be": 0.01}, "lowest_empty_state_shares": {"Si": 0.0, "O": 0.41, "Hf": 0.59, "Mg": 0.0, "Be": 0.0}, "threshold_shift_V": -0.263, "largest_force_left_eV_per_angstrom": 0.095, "dopants": {"Be": {"effective_coordination_number": 3.04, "oxygen_bond_angstrom": 1.563, "share_of_its_oxygens_on_Si": 0.5, "share_of_its_oxygens_on_Hf": 0.5}, "Mg": {"effective_coordination_number": 4.13, "oxygen_bond_angstrom": 2.049, "share_of_its_oxygens_on_Si": 0.29, "share_of_its_oxygens_on_Hf": 0.71}}, "Si_O_Si_bridges": 43, "oxygens_on_one_Si": 10, "O_O_bonds": 0}, "structure_from_the_learned_potentials": {"cell_angstrom": [10.5, 10.5, 28.0], "elements": "Si O Si O O O O O O Si O O O O Si Si O Si O Si O O O O Si O Si Si O O Si O O Si Si Si O O O Si O Si O O O Si Si Si Si O O O O O O O O O O O Si Si O O Si O O Si O O O O Hf O O O O O O O O O O O Hf Hf Hf O Hf O O O O O Hf Hf O O Hf O Hf O O O Hf O O O O Hf Hf O O Hf O O O O Hf Hf O O Hf Hf O O Hf O O Hf O O O Hf Hf O O O Hf O Hf O Hf O O Mg O O Mg O Be Mg Mg Be O O O Be Be O", "tags": "1110101011001010111000011000011000001001101011011110011011100010000111001111212221121112122211122121222212112221222121112112111221111221122122221111111111111111", "positions_angstrom": [[3.861, 9.348, 11.997], [0.195, 0.653, 10.489], [3.93, 6.359, 13.091], [9.895, 1.526, 6.379], [5.845, 3.38, 13.148], [2.95, 8.216, 5.656], [4.253, 5.199, 11.944], [3.954, 6.67, 9.081], [7.779, 2.314, 14.421], [10.212, 1.087, 11.981], [7.539, 0.433, 5.61], [5.524, 9.154, 5.581], [0.259, 6.906, 12.225], [8.316, 4.594, 8.022], [6.563, 9.372, 11.057], [4.426, 3.384, 8.904], [1.088, 4.35, 12.575], [7.204, 4.601, 9.173], [1.84, 2.631, 10.625], [0.412, 2.685, 6.921], [1.203, 8.597, 7.568], [1.874, 0.763, 8.546], [1.94, 2.366, 6.505], [7.146, 5.999, 9.904], [8.887, 3.945, 11.279], [10.326, 4.081, 6.356], [7.068, 9.426, 6.052], [8.041, 10.284, 8.651], [0.317, 2.795, 8.55], [5.819, 8.282, 9.995], [1.795, 3.009, 12.218], [9.375, 7.399, 7.602], [2.1, 6.208, 7.151], [9.219, 7.242, 5.984], [4.06, 9.236, 6.311], [2.875, 1.327, 7.356], [9.497, 2.51, 11.708], [3.12, 4.274, 8.576], [8.546, 5.795, 5.659], [7.365, 3.77, 13.796], [2.923, 10.182, 12.963], [1.636, 7.568, 6.378], [7.49, 8.191, 11.697], [5.764, 4.244, 8.551], [7.694, 3.516, 10.271], [4.601, 3.624, 12.063], [8.265, 1.59, 6.487], [4.282, 8.24, 9.323], [0.242, 6.437, 10.666], [4.668, 3.062, 10.523], [7.526, 10.316, 10.178], [0.289, 7.352, 5.451], [3.415, 0.221, 6.312], [9.765, 5.116, 10.579], [3.439, 9.147, 10.383], [9.588, 9.929, 8.315], [8.537, 7.44, 14.331], [4.138, 7.817, 12.4], [9.445, 10.487, 12.863], [7.849, 1.303, 8.066], [10.303, 8.498, 8.365], [2.657, 5.803, 8.625], [1.568, 6.018, 9.81], [7.112, 9.356, 7.684], [8.732, 4.411, 6.478], [4.313, 8.902, 7.862], [8.168, 8.371, 5.45], [1.032, 1.717, 9.561], [1.026, 1.649, 12.891], [10.292, 7.854, 9.881], [4.19, 2.051, 8.002], [7.878, 3.098, 5.985], [4.787, 9.946, 16.807], [3.337, 2.828, 12.776], [0.678, 5.946, 18.903], [8.946, 6.403, 16.632], [0.759, 4.257, 22.549], [7.764, 3.243, 18.6], [4.261, 4.258, 22.549], [0.76, 9.507, 22.55], [9.512, 1.848, 20.54], [4.398, 0.537, 18.829], [1.061, 3.009, 18.037], [7.761, 9.506, 22.549], [6.639, 7.062, 15.06], [2.366, 0.86, 14.608], [5.794, 7.285, 18.478], [4.262, 9.506, 22.549], [2.47, 6.836, 18.289], [6.012, 9.823, 20.73], [6.009, 1.85, 20.54], [9.512, 9.823, 20.729], [9.178, 9.085, 17.889], [6.262, 0.828, 16.844], [0.985, 4.218, 16.221], [2.51, 8.356, 22.12], [4.258, 7.066, 22.487], [2.557, 5.362, 16.914], [9.512, 3.106, 22.122], [4.096, 3.003, 18.288], [4.261, 5.691, 21.019], [7.763, 4.257, 22.55], [7.763, 7.064, 22.49], [4.262, 1.816, 22.496], [9.615, 7.177, 18.349], [2.511, 4.575, 20.731], [6.544, 9.016, 18.019], [9.522, 1.009, 16.76], [9.512, 4.57, 20.727], [6.011, 3.106, 22.123], [9.512, 8.355, 22.12], [7.826, 0.698, 18.935], [0.761, 7.064, 22.493], [4.262, 0.444, 21.024], [2.505, 7.102, 20.536], [4.274, 5.863, 18.917], [0.762, 1.816, 22.495], [2.49, 0.262, 16.905], [7.7, 4.676, 17.1], [0.471, 10.023, 17.11], [2.513, 1.854, 20.541], [5.678, 8.712, 15.499], [9.572, 2.219, 18.328], [2.511, 3.108, 22.124], [0.695, 0.607, 18.874], [6.053, 6.142, 16.839], [2.598, 1.72, 18.418], [6.012, 4.574, 20.731], [6.012, 7.099, 20.538], [6.025, 2.065, 18.384], [7.754, 6.106, 18.84], [1.781, 2.7, 15.302], [9.524, 3.778, 16.844], [7.762, 0.441, 21.022], [0.761, 5.693, 21.02], [0.65, 10.373, 15.119], [6.022, 3.45, 16.731], [7.761, 1.814, 22.492], [0.763, 0.443, 21.023], [0.204, 5.552, 14.837], [7.763, 5.69, 21.02], [9.514, 7.099, 20.538], [6.011, 8.356, 22.119], [2.512, 9.827, 20.732], [7.423, 4.884, 14.99], [9.342, 0.982, 14.766], [5.396, 10.06, 11.901], [8.237, 4.499, 12.654], [9.303, 8.295, 12.729], [1.001, 8.092, 17.564], [9.454, 6.415, 15.117], [4.432, 4.633, 17.255], [5.921, 1.932, 15.254], [7.83, 9.868, 18.14], [4.003, 8.202, 17.838], [2.523, 6.195, 13.765], [4.292, 0.784, 15.21], [1.069, 5.734, 13.382], [6.872, 7.182, 10.625], [5.238, 6.233, 14.046]]}, "structure_after_r2SCAN": {"cell_angstrom": [10.5, 10.5, 28.0], "elements": "Si O Si O O O O O O Si O O O O Si Si O Si O Si O O O O Si O Si Si O O Si O O Si Si Si O O O Si O Si O O O Si Si Si Si O O O O O O O O O O O Si Si O O Si O O Si O O O O Hf O O O O O O O O O O O Hf Hf Hf O Hf O O O O O Hf Hf O O Hf O Hf O O O Hf O O O O Hf Hf O O Hf O O O O Hf Hf O O Hf Hf O O Hf O O Hf O O O Hf Hf O O O Hf O Hf O Hf O O Mg O O Mg O Be Mg Mg Be O O O Be Be O", "tags": "1110101011001010111000011000011000001001101011011110011011100010000111001111212221121112122211122121222212112221222121112112111221111221122122221111111111111111", "positions_angstrom": [[3.847, 9.31, 11.927], [0.199, 0.622, 10.436], [3.94, 6.312, 12.97], [9.895, 1.526, 6.379], [5.833, 3.342, 13.076], [2.95, 8.216, 5.656], [4.197, 5.129, 11.837], [3.954, 6.67, 9.081], [7.79, 2.26, 14.254], [10.203, 1.07, 11.907], [7.539, 0.433, 5.61], [5.524, 9.154, 5.581], [0.287, 6.874, 12.189], [8.316, 4.594, 8.022], [6.556, 9.364, 11.038], [4.426, 3.384, 8.904], [1.099, 4.326, 12.53], [7.2, 4.595, 9.164], [1.857, 2.608, 10.598], [0.412, 2.685, 6.921], [1.203, 8.597, 7.568], [1.874, 0.763, 8.546], [1.94, 2.366, 6.505], [7.146, 5.972, 9.933], [8.902, 3.923, 11.19], [10.326, 4.081, 6.356], [7.068, 9.426, 6.052], [8.041, 10.284, 8.651], [0.317, 2.795, 8.55], [5.823, 8.277, 9.967], [1.792, 2.98, 12.185], [9.375, 7.399, 7.602], [2.1, 6.208, 7.151], [9.219, 7.242, 5.984], [4.06, 9.236, 6.311], [2.875, 1.327, 7.356], [9.523, 2.498, 11.622], [3.12, 4.274, 8.576], [8.546, 5.795, 5.659], [7.374, 3.725, 13.668], [2.863, 10.111, 12.865], [1.636, 7.568, 6.378], [7.49, 8.184, 11.664], [5.764, 4.244, 8.551], [7.693, 3.473, 10.215], [4.58, 3.57, 12.009], [8.265, 1.59, 6.487], [4.285, 8.233, 9.305], [0.246, 6.42, 10.634], [4.677, 2.986, 10.49], [7.517, 10.321, 10.174], [0.289, 7.352, 5.451], [3.415, 0.221, 6.312], [9.783, 5.097, 10.509], [3.429, 9.165, 10.322], [9.588, 9.929, 8.315], [8.578, 7.406, 14.191], [4.131, 7.762, 12.264], [9.403, 10.468, 12.749], [7.849, 1.303, 8.066], [10.303, 8.498, 8.365], [2.657, 5.803, 8.625], [1.577, 6.021, 9.8], [7.112, 9.356, 7.684], [8.732, 4.411, 6.478], [4.313, 8.902, 7.862], [8.168, 8.371, 5.45], [1.031, 1.712, 9.543], [1.003, 1.62, 12.834], [10.288, 7.852, 9.879], [4.19, 2.051, 8.002], [7.878, 3.098, 5.985], [4.802, 9.86, 16.579], [3.332, 2.772, 12.742], [0.676, 5.851, 18.654], [8.93, 6.326, 16.452], [0.756, 4.167, 22.308], [7.741, 3.154, 18.41], [4.257, 4.167, 22.309], [0.757, 9.416, 22.309], [9.509, 1.758, 20.299], [4.389, 0.453, 18.588], [1.045, 2.948, 17.897], [7.757, 9.415, 22.308], [6.674, 7.007, 14.883], [2.344, 0.789, 14.504], [5.782, 7.211, 18.253], [4.258, 9.415, 22.309], [2.474, 6.766, 18.06], [6.008, 9.733, 20.489], [6.006, 1.76, 20.3], [9.508, 9.732, 20.488], [9.156, 9.007, 17.652], [6.281, 0.748, 16.613], [0.981, 4.155, 16.104], [2.507, 8.265, 21.88], [4.254, 6.975, 22.246], [2.573, 5.294, 16.703], [9.508, 3.016, 21.882], [4.081, 2.917, 18.036], [4.258, 5.6, 20.779], [7.76, 4.166, 22.31], [7.76, 6.974, 22.249], [4.259, 1.726, 22.256], [9.618, 7.111, 18.14], [2.507, 4.484, 20.49], [6.534, 8.939, 17.788], [9.502, 0.932, 16.57], [9.508, 4.48, 20.486], [6.008, 3.015, 21.882], [9.508, 8.264, 21.88], [7.818, 0.607, 18.702], [0.758, 6.974, 22.253], [4.259, 0.353, 20.783], [2.502, 7.011, 20.295], [4.274, 5.782, 18.685], [0.758, 1.725, 22.255], [2.466, 0.173, 16.675], [7.698, 4.598, 16.934], [0.446, 9.927, 16.904], [2.509, 1.763, 20.301], [5.698, 8.655, 15.259], [9.553, 2.138, 18.132], [2.508, 3.017, 21.884], [0.696, 0.515, 18.646], [6.049, 6.076, 16.63], [2.587, 1.643, 18.179], [6.009, 4.483, 20.491], [6.008, 7.008, 20.297], [6.016, 1.975, 18.153], [7.743, 6.025, 18.63], [1.806, 2.638, 15.214], [9.512, 3.699, 16.669], [7.759, 0.35, 20.782], [0.757, 5.602, 20.779], [0.608, 10.279, 14.927], [6.021, 3.379, 16.522], [7.758, 1.724, 22.251], [0.759, 0.353, 20.782], [0.221, 5.517, 14.732], [7.76, 5.6, 20.78], [9.511, 7.008, 20.297], [6.008, 8.265, 21.879], [2.509, 9.736, 20.492], [7.451, 4.836, 14.848], [9.298, 0.92, 14.615], [5.378, 10.032, 11.884], [8.239, 4.481, 12.548], [9.347, 8.295, 12.629], [0.983, 8.013, 17.373], [9.464, 6.366, 14.964], [4.429, 4.561, 17.012], [5.903, 1.875, 15.038], [7.814, 9.803, 17.87], [3.997, 8.124, 17.599], [2.556, 6.182, 13.696], [4.292, 0.714, 15.026], [1.096, 5.718, 13.321], [6.861, 7.177, 10.607], [5.29, 6.171, 13.854]]}, "run_times": ["melt and quench of 2 cells with the learned potential PET-MAD, 64 runs (160 atoms): 2,148 to 7,943 s each on 4 vCPUs (AMD EPYC, Intel Xeon).", "r²SCAN relaxation, 126 runs (160 atoms): 101 to 791 s each on 16 vCPUs (AMD EPYC, Intel Xeon).", "HSE06 single point, 4 runs (160 atoms): 426 to 880 s each on 16 vCPUs (AMD EPYC, Intel Xeon)."]}